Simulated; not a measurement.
{"film": "amorphous Ga–Zn oxide (Ga:Zn = 2:1)", "defect": "one N in place of an O", "series": "N atoms in place of O in amorphous Ga–Zn oxide (Ga:Zn = 2:1), from site to site", "method": "Plane-wave PAW DFT in our DFT code, at the one k-point (¼, ¼, ¼) and at the film's own fixed lattice. r²SCAN found the structures, with the middle of a smooth cutoff at 330 eV in the searches and then at 540 eV. HSE06, DD-PBE0 and HISS are single points at those structures, at 510 eV. DD-PBE0 has 1/ε∞ = 0.313 of exact exchange, by the film's calculated ε∞, and HISS is a double range-separated hybrid. An even number of electrons was relaxed without spin, and then tested for a lower magnetic state in r²SCAN, but not in the hybrids. \"HSE06, relaxed\" is no single point, but has each structure converged again in HSE06. At each charge DFT relaxed starting structures about the site. Where a first round of those gave a form of the wanted sort, with an even number of electrons, a learned potential proposed more. The lowest form of that sort was taken, which needn't be the lowest in the cell. Where hops were searched, it then settled, step by step, into any lower minimum that it reaches with its charge kept, either over less than 0.2 eV or, if that minimum is no hop away, by a way no higher than its lowest hop. The film wasn't annealed about it. At −1 it's the ion N³⁻ at the chosen O's site, or within 2.5 Å of it. At 0 that N has one hole, and at +1 it's bonded to a neighbouring O, wherever the two then lie. A lone N with two holes, or one that is bonded to several O, wasn't searched. A single hole counts as trapped if two atoms have at least 0.45 of its spin in r²SCAN, by Hirshfeld's moments. r²SCAN tends to spread a hole, and to distort the film too little about it. It may find none where a hybrid would, and the hybrids' single points may bind one too weakly. That, or a missed form, would make the correlation energy U too low. A formation energy has the Fermi level at the same method's conduction edge, counts N from ½N₂ and O from ½O₂ at rest, and has Kumagai and Oba's correction for a charge's images. A level (q/q′) is the Fermi level at which those charges' lowest forms tie. Unless they say otherwise, levels are counted from the same method's conduction edge in the perfect cell, with its atoms at rest, so a positive one is in the band. The valence edge is that cell's highest filled level, and a level under it means that the holes would rather be in the band. Two charges' forms may lie at different places, and what is calculated from both then includes the energy of that move. The edges are from a 2×2×2 mesh through Γ. Electrons that spread over more than a quarter of the atoms are the band's, and give no value. Atoms' charges and spins, lengths and harmonic wavenumbers are r²SCAN's, the last with all but the defect's own atoms held. A free energy adds the ideal gases, those atoms' modes and an O₂'s spin states, less the chosen O's three modes for each O of the film that those atoms include or replace, and no other change in the film's vibrations or edges. To see whether the glass itself had relaxed, each of r²SCAN's forms was undone and relaxed, which can miss a gain. A form one hop away wasn't, and may include one. It's the end of a hop that was recorded, and others may end lower. In, Ga and Zn count as bonded to O, F or N within 2.65, 2.35 and 2.5 Å, and to Cl within 0.35 more. Two anions are bonded within 2.1 Å, or 2.3 with Cl. A metal's count of O leaves out an added O₂. Its bond to O is broken or made if it passes that length by 0.15 Å on both sides. Coordinates are in Å from the middle of the defect's anions, or from the O that has most of a lone hole, as are a form's distances to the chosen site and to other forms. The film's change leaves out any atom that is added or taken out, with its bonds.", "film's_making": "The film is modelled by 8 cubic, periodic and stoichiometric cells of 168 atoms, with no surface and no hydrogen of their own. A learned potential cooled each from a melt, at 10 K/ps from 1,900 to 700 K, at no pressure. r²SCAN relaxed the cells to zero pressure, though a cube keeps a shear stress of about 1 GPa, and aged them: it put a vacancy (neutral, and +2) or a proton at each O, or a hydride beside each metal atom, relaxed, undid that and relaxed again, and kept any form that was over 0.04 eV lower with no O–O or metal–metal bond. A wider search can still find lower ones. A sputtered or ALD film isn't made so, and its structure may differ.", "known_errors": "At 30 sites of ten such defects in three compositions, r²SCAN's search was repeated with up to twice the starts and other random shakes. Of their 55 forms, 51 kept their energy within 0.05 eV. The other four differed by 0.3 to 0.5 eV (20 to 35% of r²SCAN's mean gap), two each way, so a search can miss a lower form. In cells four times as large, relaxed again in r²SCAN at the lower cutoff and with no new search, 55 formation energies moved by 0.13 eV, and 39 levels by 0.12 (root mean squares; both about 9% of that gap). Those of charged added O, of two holes and of two trapped electrons moved by up to 0.5. At the same structures, 16 r²SCAN levels differed in VASP by 0.04 eV, and 47 formation energies by 0.08 (root mean squares; 3 and 6% of that gap). From each method's conduction edge, 27 two-electron levels of added O, and of N, F or Cl in an O's place, lay on average 0.60 eV higher in r²SCAN than in the RPA with G₀W₀'s edge, and 0.42 higher in HSE06 (20 and 14% of G₀W₀'s gap). DD-PBE0's and HISS's differed from the RPA's by 2 and 4% of it (root mean squares).", "lab_check": "No energy or level of this defect in an amorphous film was compared with a measurement, so those and their trends with composition are unchecked. In crystals, the enthalpies of making Zn₃N₂, GaN and InN from their metals' oxides and N₂, with O₂ given off, were compared with measured ones, at 298 K and with r²SCAN's harmonic modes. HSE06's were 8% too low (0.39 eV for each N; a root mean square), which misses our bar of 0.2 eV, DD-PBE0's 8%, r²SCAN's 6% and HISS's 3%. HSE06's changes between metals were off by 22% of the measured changes, within our bar of 50%. In crystalline ZnO, the (0/−1) level's depth under the conduction edge was compared with a measured optical threshold. HSE06's was 45% too shallow (0.95 eV), which misses our bar of 0.3 eV, r²SCAN's 72%, DD-PBE0's 30% and HISS's 27%, though a threshold can overstate a level's depth. There HSE06 puts most of the neutral form's hole on N, as is observed. The level's change between oxides is unchecked. HSE06's gap of amorphous InGaZnO₄ is 21% under measured ones, and DD-PBE0's and HISS's are 8 to 9% over.", "cell": {"atoms": "Ga48 Zn24 O96", "side_Å": 12.94, "film's_density_g/cm³": 5.08}, "site": "cell 8, site 138 (Ga2Zn2), an O that was chosen at random, apart from its cell's others, though its defect then led to a lower form of the cell", "that_O_in_the_perfect_film": {"its_metals_(and_how_many_O_each_has)": "Ga at 1.94 Å (5 O), Zn at 1.97 Å (4 O), Zn at 1.98 Å (4 O), Ga at 2.13 Å (5 O)", "Bader_charge_e": -1.3, "electron's_potential_energy_over_the_mean_at_O_eV": -0.34, "atoms_within_3.5_Å_of_it_xyz": "O 0.00 0.00 0.00; Ga -0.01 -0.73 -1.80; Zn 1.62 1.07 0.31; Zn -1.25 1.14 1.02; Ga -0.23 -1.49 1.51; O -1.80 -0.51 1.90; O 1.31 -2.06 -1.28; O 1.32 -1.01 2.44; O -1.22 0.19 -2.80; O 0.16 1.70 2.55; O 3.08 0.06 -0.37; O -0.46 -3.03 0.58; O 1.55 -0.01 -2.81; O 1.20 2.99 0.33; O -0.93 -2.41 -2.20"}, "cell's_gap_eV": {"r²SCAN": 1.85, "HSE06": 3.09, "DD-PBE0": 4.43, "HISS": 4.01, "HSE06, relaxed": 3.12}, "calculated_static_permittivity_in_the_correction": 10.4, "charges": [{"charge": "+1", "starting_structures": "34", "it_is": "N bonded to an O", "bonds": ["O–N at 1.528 Å"], "its_anions": [{"atom": "O", "its_metals_(and_how_many_O_each_has)": "Ga at 1.87 Å (4 O), Ga at 2.06 Å (5 O)", "Bader_charge_e": -0.92}, {"atom": "N", "its_metals_(and_how_many_O_each_has)": "Ga at 1.90 Å (3 O), Ga at 1.96 Å (3 O), Zn at 2.01 Å (4 O)", "Bader_charge_e": -0.93}], "from_the_chosen_site_Å": 1.6, "film's_change": {"furthest_move": "Zn by 1.56 Å", "move_over_0.5_Å": "3 Zn, 3 O and 1 Ga", "bonds_broken": "3 Ga–O and 3 Zn–O", "bonds_made": "5 Zn–O"}, "atoms_within_3.5_Å_xyz": "O 0.42 -0.60 -0.21; N -0.42 0.60 0.21; Ga -1.19 0.71 -1.53; Ga -1.21 -0.16 1.83; Ga 2.09 -0.14 -0.93; Ga -0.82 -2.21 -0.54; Zn 0.57 2.27 0.73; O -1.56 -1.81 1.09; O 2.21 1.44 -0.04; O -1.61 -1.09 -1.91; O 0.27 1.21 -2.61; O 0.19 0.14 3.08; O 3.19 -1.31 0.00; O 0.65 -3.42 -0.34", "its_own_atoms'_wavenumbers_cm⁻¹": [788, 696, 653, 545, 343, 287], "formation_energy_eV": {"r²SCAN": 5.89, "HSE06": 6.11, "DD-PBE0": 6.78, "HISS": 6.8, "HSE06, relaxed": 6.11}, "of_which_the_images'_correction_in_r²SCAN_eV": 0.14, "to_add_for_a_free_energy_eV": {"against": "1 bar of N₂ and 0.2 bar of O₂"}}, {"charge": "0", "starting_structures": "10, of which 2 shared their charge with a band, or had no bond to hold it", "its_anions": [{"atom": "N", "its_metals_(and_how_many_O_each_has)": "Ga at 1.96 Å (4 O), Zn at 1.97 Å (3 O), Ga at 2.03 Å (4 O), Zn at 2.07 Å (3 O)", "Bader_charge_e": -1.26, "spin": 0.58}], "atoms_with_at_least_0.1_of_the_hole's_spin": [{"atom": "N", "its_metals_(and_how_many_O_each_has)": "Ga at 1.96 Å (4 O), Zn at 1.97 Å (3 O), Ga at 2.03 Å (4 O), Zn at 2.07 Å (3 O)", "Bader_charge_e": -1.26, "spin": 0.58, "is_the_defect's_own_atom": true}], "from_the_chosen_site_Å": 0.12, "film's_change": {"furthest_move": "Zn by 0.12 Å"}, "atoms_within_3.5_Å_xyz": "N 0.00 0.00 0.00; Ga -0.10 -0.65 -1.84; Zn 1.53 1.21 0.29; Ga -0.24 -1.41 1.44; Zn -1.23 1.26 1.09; O -1.85 -0.40 1.83; O 1.25 -2.00 -1.37; O 1.24 -0.95 2.51; O 2.98 0.17 -0.38; O -0.46 -3.01 0.60; O 0.12 1.83 2.57; O -1.30 0.26 -2.88; O 1.49 0.08 -2.85; O -1.02 -2.33 -2.19; O 1.16 3.14 0.33", "formation_energy_eV": {"r²SCAN": 4.66, "HSE06": 4.85, "DD-PBE0": 4.9, "HISS": 5.0, "HSE06, relaxed": 4.83}}, {"charge": "−1", "starting_structures": "21", "it_is": "a nitride ion", "its_anions": [{"atom": "N", "its_metals_(and_how_many_O_each_has)": "Ga at 1.90 Å (4 O), Zn at 1.92 Å (3 O), Zn at 1.92 Å (3 O), Ga at 1.95 Å (3 O)", "Bader_charge_e": -1.59}], "from_the_chosen_site_Å": 0.04, "film's_change": {"furthest_move": "O by 0.34 Å"}, "atoms_within_3.5_Å_xyz": "N 0.00 0.00 0.00; Ga -0.07 -0.71 -1.76; Zn -1.28 1.11 0.90; Zn 1.58 1.06 0.27; Ga -0.17 -1.36 1.39; O -1.81 -0.52 1.99; O 1.28 -2.17 -1.57; O 1.28 -1.05 2.57; O 3.10 0.03 -0.36; O 0.16 1.71 2.61; O -1.20 0.17 -2.89; O -0.32 -3.05 0.70; O 1.58 0.01 -2.79; O -1.12 -2.38 -1.96; O 1.28 3.04 0.38", "its_own_atoms'_wavenumbers_cm⁻¹": [719, 609, 523], "highest_filled_Kohn–Sham_level,_where_it's_over_the_valence_edge_and_lies_at_the_defect,_from_the_conduction_edge_eV": {"HSE06": -2.71, "DD-PBE0": -4.0, "HISS": -3.55, "HSE06, relaxed": -2.74}, "formation_energy_eV": {"r²SCAN": 3.07, "HSE06": 2.76, "DD-PBE0": 2.25, "HISS": 2.53, "HSE06, relaxed": 2.74}, "of_which_the_images'_correction_in_r²SCAN_eV": 0.15, "to_add_for_a_free_energy_eV": {"against": "1 bar of N₂ and 0.2 bar of O₂"}}], "between_the_charges'_forms_in_r²SCAN_Å": {"+1 and 0": 1.5, "+1 and −1": 1.6, "0 and −1": 0.1}, "levels_from_the_conduction_edge_eV": {"(+1/−1)": {"r²SCAN": -1.41, "HSE06": -1.68, "DD-PBE0": -2.26, "HISS": -2.13, "HSE06, relaxed": -1.68}, "(+1/0)": {"r²SCAN": -1.23, "HSE06": -1.27, "DD-PBE0": -1.88, "HISS": -1.8, "HSE06, relaxed": -1.28}, "(0/−1)": {"r²SCAN": -1.59, "HSE06": -2.08, "DD-PBE0": -2.65, "HISS": -2.47, "HSE06, relaxed": -2.09}}, "those_levels_over_the_valence_edge_eV": {"(+1/−1)": {"r²SCAN": 0.44, "HSE06": 1.41, "DD-PBE0": 2.17, "HISS": 1.88, "HSE06, relaxed": 1.44}, "(+1/0)": {"r²SCAN": 0.62, "HSE06": 1.82, "DD-PBE0": 2.55, "HISS": 2.21, "HSE06, relaxed": 1.84}, "(0/−1)": {"r²SCAN": 0.27, "HSE06": 1.01, "DD-PBE0": 1.78, "HISS": 1.54, "HSE06, relaxed": 1.03}}, "correlation_energy_U,_the_second_electron's_level_less_the_first's_eV": {"r²SCAN": -0.36, "HSE06": -0.81, "DD-PBE0": -0.77, "HISS": -0.67, "HSE06, relaxed": -0.81}, "stablest_of_these_charges_at_the_conduction_edge,_before_any_hop": {"r²SCAN": "−1", "HSE06": "−1", "DD-PBE0": "−1", "HISS": "−1", "HSE06, relaxed": "−1"}, "those_methods_agree_on_it": true, "formation_energy_of_this_site's_bare_vacancy,_before_any_settling_elsewhere,_by_charge_eV": {"+2": {"r²SCAN": 4.41, "HSE06": 4.75, "DD-PBE0": 5.96, "HISS": 5.77, "HSE06, relaxed": 4.78}, "0": {"r²SCAN": 4.17, "HSE06": 4.0, "DD-PBE0": 4.13, "HISS": 4.4, "HSE06, relaxed": 3.99}}, "energy_of_filling_it_from_½N₂,_with_electrons_at_the_conduction_edge_eV": {"from charge 0 to −1": {"r²SCAN": -1.1, "HSE06": -1.24, "DD-PBE0": -1.89, "HISS": -1.87, "HSE06, relaxed": -1.25}, "from charge +2 to −1": {"r²SCAN": -1.34, "HSE06": -1.99, "DD-PBE0": -3.71, "HISS": -3.24, "HSE06, relaxed": -2.04}}, "notes": ["Adding this defect and undoing it lowered the cell by 0.25 eV in r²SCAN, so the search began again from the lower cell, in which the chosen O may have moved, and all values are counted from that.", "At charge +1, a lower form was kept from the search before that. Its film's change may include the difference between the two cells.", "At charge +1, the film doesn't go back once the defect is undone, but in r²SCAN stays 0.22 eV over where it began."], "note_on_the_runs": "A run of rough relaxations has up to four, with the time of all and the steps of the longest.", "run_times": ["rough r²SCAN relaxations of a search, in our DFT code, 61 runs (168 atoms): 80 to 3,114 s each on 4 vCPUs (AMD EPYC, Intel Xeon).", "relaxations with a learned potential, and not DFT, 4 runs (168 atoms): 5 to 7 s each on one shared H100.", "r²SCAN relaxation and single point, in our DFT code, 6 runs (168 atoms): 152 to 565 s each on 8 vCPUs (AMD EPYC, Intel Xeon).", "single points in HSE06, DD-PBE0, HISS, with the search for lower states, in our DFT code, 4 runs (168 atoms): 40 to 119 s each on one H100.", "HSE06 relaxation and single point, in our DFT code, 4 runs (168 atoms): 25 to 52 s each on one H100.", "r²SCAN force constants by finite differences, in our DFT code, 3 runs (168 atoms): 321 to 1,297 s each on 8 vCPUs (Intel Xeon).", "the molecule N₂ in each method, with its modes, in our DFT code (2 atoms): 212 s on 8 vCPUs (Intel Xeon).", "the molecule O₂ in each method, in our DFT code (2 atoms): 43 s on one H200.", "single points in r²SCAN, HSE06, DD-PBE0, HISS, with the search for lower states, in our DFT code (168 atoms): 154 s on one H100.", "single points in HSE06, with the search for lower states, in our DFT code (168 atoms): 40 s on one H100."]}